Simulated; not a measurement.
{"formula": "Rb4Ag3NpBr12", "space_group": "Im-3m", "property": "Bader charges", "method": {"name": "r²SCAN+U (U = 1 eV on Np), with Bader's analysis of the density", "program": "our DFT code", "known_error": "In our tests on over 100 crystals, our DFT code's and VASP's mean charges of an element differed by 0.01 e in the median, and by about 0.3 e at most, in perchlorates, where our DFT code's match a calculation with all the electrons."}, "notes": ["A Bader charge is not an oxidation state: in a salt it's usually smaller, and in an alloy it also counts how the atoms share the space.", "Our own script averages the atoms' charges, and gives any maximum of the density on a bond between two like atoms of a non-metal or metalloid to those atoms.", "Electrons between the atoms, as in an electride, count as an atom's unless the density has a maximum there.", "The values leave out spin–orbit coupling.", "The remaining notes are on the crystal's structure and ground state.", "The ground state's moments on neptunium are the spins alone, without the orbital moments that spin–orbit coupling brings. The real moments on neptunium, and their order, may be quite different, or they may vanish.", "r²SCAN+U can choose the wrong magnetic order, or give one to a crystal that really has none."], "caution": "The crystal's structure or ground state is in some doubt; see the notes after the results.", "values": {"mean_charges_e": {"Rb": 0.9, "Ag": 0.6, "Np": 2.09, "Br": -0.62}, "mean_basin_volumes_Å3": {"Rb": 32.6, "Ag": 18.7, "Np": 19.0, "Br": 39.5}}, "structure": {"cell": {"a": 11.087}, "sites": [["Rb", "8c", 0.25, 0.25, 0.25], ["Ag", "6b", 0, 0.5, 0.5], ["Np", "2a", 0, 0, 0], ["Br", "12d", 0.25, 0, 0.5], ["Br", "12e", 0.2466, 0, 0]], "relaxed_in": "r²SCAN+U (U = 1 eV on Np)", "starting_structure": "a calculated one from the Alexandria database"}, "ground_state": {"method": "r²SCAN+U", "program": "our DFT code", "energy_above_hull_meV_per_atom": 33, "magnetic_order": "antiferromagnetic", "kind_of_order_is_decided_in_this_method": false}, "notes_on_the_results": {"notes": ["The remaining notes are on the crystal's structure and ground state.", "The magnetic order is undecided, since the lowest states are too close to rank with confidence. The spins lie 9.6 Å or more apart and hardly couple, so they would be paramagnetic at all but the lowest temperatures.", "The crystal comes out as a metal with its U, which suits insulators: a U favours moments, and an order of charges or orbitals that would open a gap can be missed."]}, "run_times": {"this_property": ["Our DFT code, r²SCAN+U single point with Bader charges (40 atoms, 108 k-points, spin-polarised): 4.6 min on 16 vCPUs (Intel Xeon)."]}}